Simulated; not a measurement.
{"formula": "AgAsTeO6", "space_group": "P-31c", "property": "point defect", "of": {"defect": "As vacancy"}, "method": {"name": "HSE06 supercell at one k-point, with the atoms held where r²SCAN left them after a search in PBEsol, and corrected for its size", "program": "VASP 6.6.1, with our DFT code for the band gap and the permittivities, and pydefect 0.10.1 for the correction"}, "notes": ["Charges from +1 to −5 were calculated, in a supercell of 72 atoms whose images lie 10.0 Å apart. There, at one mean-value k-point, away from Γ, VASP relaxed 53 defect structures with PBEsol, and then, with r²SCAN, the best at each charge that the defect held. A relaxation stops, often at its first step in the second functional, once it is predicted to gain under 4 meV more in the first or 8 meV in the second, and that gain is counted. One that runs out of steps may have up to 50 meV left. The size correction (after Kumagai and Oba) uses a static permittivity of 6.1 to 10.9 by axis.", "At a charge of −3 or above, the vacancy's holes can bond the anions around it in many ways. So further starting structures brought those anions together, or moved one towards the empty site. The most promising new structures, if any, were also relaxed in r²SCAN, and count where it finds them clearly lower. A still lower one isn't ruled out.", "Each charge's spin was chosen at a k-point that splits degenerate levels, and in PBEsol unless another came close there, so a higher one may be the true one.", "The remaining notes are on the crystal's structure and ground state.", "r²SCAN puts Cu's and Ag's filled d levels too high, so such a compound's gap is typically 0.8 to 1.5 eV too narrow, and can close."], "caution": "Some of these results are doubtful; see the notes after them.", "values": {"host_band_gap_eV": 2.11, "stable_charges": [0, -1, -2], "further_charges_may_be_stable": true, "transition_levels": [{"charges": "0/-1", "above_valence_band_eV": 1.01, "below_conduction_band_eV": 1.09}, {"charges": "-1/-2", "above_valence_band_eV": 1.51, "below_conduction_band_eV": 0.6}]}, "structure": {"cell": {"a": 5.023, "c": 10.606}, "sites": [["Ag", "2b", 0, 0, 0], ["As", "2c", "1/3", "2/3", 0.25], ["Te", "2d", "2/3", "1/3", 0.25], ["O", "12i", 0.0135, 0.3848, 0.1504]], "relaxed_in": "r²SCAN", "starting_structure": "a calculated one from the Alexandria database"}, "ground_state": {"method": "r²SCAN", "program": "our DFT code", "energy_above_hull_meV_per_atom": 0, "magnetic_order": "none"}, "notes_on_the_results": {"notes": ["VASP then ran HSE06 on five of the defect's structures and on the perfect cell, with the atoms held. Those are the states that were stable in r²SCAN or might become so, and the hybrid hasn't tested any other charge. The valence-band top is the perfect cell's highest level, moved by r²SCAN's step from its k-point to the true top, and the gap of 2.1 eV is HSE06's by our DFT code. These values leave out spin–orbit coupling, which narrows the ground state's gap by 0.05 eV.", "A charge of +1 isn't counted, since its last carriers may belong to the host, and stay near the defect only in so small a cell. But it may be a real state of the defect.", "As the Fermi level rises through the gap, the defect's charge seems to go from +1 to 0, then −1, then −2. (+1/0) isn't settled, and came out 0.29 eV above the valence-band top and 1.82 eV below the conduction-band bottom. (0/−1) lies 1.01 eV above the valence-band top and 1.09 eV below the conduction-band bottom. (−1/−2) lies 1.51 eV above the valence-band top and 0.60 eV below the conduction-band bottom.", "Counting from the valence-band top, the study from r²SCAN's energies, in the same gap, has (0/−1) at 1.16 eV; (−1/−2) at 1.73 eV. Not all of that study's levels are settled.", "At a charge of −2, with one unpaired electron, its 6 nearest O (at first 1.85 Å away) move about 0.15 Å outwards. At a charge of −1, with four unpaired electrons, its 6 nearest O (at first 1.85 Å away) move about 0.15 Å outwards. At a charge of 0, with five unpaired electrons, its 6 nearest O (at first 1.85 Å away) move about 0.15 Å outwards. At a charge of +1, with four unpaired electrons, its 6 nearest O (at first 1.85 Å away) move about 0.15 Å outwards.", "At a charge of +1, HSE06 leaves a force of 1.5 eV/Å, net of any in the perfect cell, on an atom, so that state might gain up to some tenths of an eV by relaxing.", "In r²SCAN another spin lay about as low at a charge of −2. The hybrid wasn't run with that spin, so such a charge may be more stable than it seems here."], "on_the_method": {"known_error": "This sort of defect wasn't checked systematically, but donors' levels deeper than 0.1 eV were 0.3 eV from measured ones on average, and anion vacancies' 0.5 eV."}}, "run_times": {"this_property": ["Our DFT code, r²SCAN single point (18 atoms, 48 k-points): 11 s on 4 vCPUs (Intel Xeon).", "Our DFT code, HSE06 single point with band energies (18 atoms, 75 k-points, bands at 3 k-points): 97 s on 16 vCPUs (Intel Xeon).", "Our DFT code, r²SCAN single point with band energies (18 atoms, 108 k-points, bands at 4 k-points): 17 s on 4 vCPUs (Intel Xeon).", "Our DFT code, r²SCAN DFPT Γ-point phonons, permittivity and Born charges with their ground state (18 atoms, 108 k-points, further k-points of its own for the field's response): 1.8 min on 16 vCPUs (Intel Xeon).", "pydefect, finite-size charge corrections, 65 runs: 2 to 4 s each on 4 vCPUs (AMD EPYC), summing to 2.5 min.", "Its runs, timed or not, include those on the perfect crystal, and the semilocal search for the defect's structures."]}}